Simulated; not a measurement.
{"formula": "CsTlPuSe3", "space_group": "P2_1/m", "property": "altermagnetism and spin splitting", "method": {"name": "r²SCAN+rVV10", "program": "dft", "known_error": "Its classing of a given order agreed with a second analysis for all 137 antiferromagnets in our tests, so it is as sure as the calculated order and structure."}, "notes": ["The values leave out spin–orbit coupling.", "The remaining notes are on the crystal's structure and ground state.", "A partly filled 5f shell has several states in r²SCAN, and a calculation can end in one that is up to 0.1 eV per atom above the lowest, with another gap and another ranking of the magnetic orders.", "The moments on plutonium are the spins alone, without the orbital moment, which opposes the spin and is usually as large or larger. The real moments on plutonium, and their order, may be quite different, or they may vanish. With five 5f electrons plutonium's real moment is about 1 μB at most, and with six it is zero, so a larger spin here doesn't mean a larger real moment.", "r²SCAN puts the filled 5f levels of plutonium too high and the empty ones too low, so the real gap may be much wider than r²SCAN's. The ground state leaves out spin–orbit coupling, which may narrow or close its gap.", "r²SCAN+rVV10 can choose the wrong magnetic order, or give one to a crystal that really has none."], "values": {"is_altermagnet": false, "largest_spin_moment_within_a_sphere_μB": 4.21}, "structure": {"cell": {"a": 8.907, "b": 4.319, "c": 10.327, "beta": 96.81}, "sites": [["Cs", "2e", 0.089, 0.25, 0.1851], ["Tl", "2e", 0.7484, 0.25, 0.5075], ["Pu", "2e", 0.4142, 0.25, 0.8286], ["Se", "2e", 0.15, 0.25, 0.6681], ["Se", "2e", 0.4766, 0.25, 0.3098], ["Se", "2e", 0.6871, 0.25, 0.014]], "relaxed_in": "r²SCAN+rVV10", "starting_structure": "a calculated one from the Alexandria database"}, "ground_state": {"method": "r²SCAN+rVV10", "program": "dft", "energy_above_hull_meV_per_atom": 26, "magnetic_order": "antiferromagnetic"}, "notes_on_the_results": {"notes": ["In the calculated order, spins are parallel out to 4.32 Å, and opposed in half of the Pu–Pu pairs at 7.45 Å and in none at 8.64 Å. The real crystal's pattern can be another.", "It isn't an altermagnet, since a translation takes one spin's atoms to the other's, which makes the two spins' bands the same at every k-point. None of the orders that were searched is one."]}}